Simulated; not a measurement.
{"formula": "BiCuOSe", "space_group": "P4/nmm", "property": "electric field gradients and quadrupole couplings", "method": {"name": "r²SCAN", "program": "dft", "known_error": "In our tests on 74 crystals, 83 quadrupole couplings of various elements lay typically 10% from the measured ones, and within 25% four times in five, though small ones can be far off."}, "notes": ["The gradients are for atoms at rest. Vzz is the tensor's principal value of largest size. A coupling is the size of eQVzz/h, for the isotope's tabulated quadrupole moment Q (Stone, IAEA, INDC(NDS)-0833, 2021, and for Bi arXiv:2503.19488). The gradients are calculated with harder PAW data than usual, which can change the gradients at elements other than Bi by about a tenth.", "Spin–orbit coupling is left out, which can move the gradients at and beside Bi. In our tests it moved some heavy elements' by next to nothing, and Bi's in Bi₂Se₃ by over half.", "The remaining notes are on the crystal's structure and ground state.", "The ground state's two gaps alone don't show whether spin–orbit coupling has inverted the bands.", "r²SCAN puts Cu's and Ag's filled d levels too high, so such a compound's gap is typically 0.6 to 1.1 eV too narrow, and can close.", "With spin–orbit coupling a gap in r²SCAN is usually too narrow, unless the bands are inverted, so it needn't be nearer the real one than the gap without."], "values": {"sites": {"Bi": {"Vzz_1e21_V_per_m2": -9.43, "asymmetry": 0.0, "Vzz_axis": "along c", "isotope": "209Bi", "quadrupole_coupling_size_MHz": 96.3, "highest_NQR_line_MHz": 16.0}, "Cu": {"Vzz_1e21_V_per_m2": -0.87, "asymmetry": 0.0, "isotope": "63Cu", "quadrupole_coupling_size_MHz": 4.64, "highest_NQR_line_MHz": 2.32}, "O": {"Vzz_1e21_V_per_m2": -0.16, "asymmetry": 0.0, "isotope": "17O", "quadrupole_coupling_size_MHz": 0.099, "highest_NQR_line_MHz": 0.03}, "Se": {"Vzz_1e21_V_per_m2": 2.77, "asymmetry": 0.0}}}, "structure": {"origin_choice": 2, "cell": {"a": 3.917, "c": 9.035}, "sites": [["Bi", "2c", 0.25, 0.25, 0.3612], ["Cu", "2a", 0.75, 0.25, 0], ["O", "2b", 0.75, 0.25, 0.5], ["Se", "2c", 0.25, 0.25, 0.8276]], "relaxed_in": "r²SCAN", "starting_structure": "a calculated one from the Materials Project"}, "ground_state": {"method": "r²SCAN", "program": "dft", "energy_above_hull_meV_per_atom": 0, "magnetic_order": "none"}, "notes_on_the_results": {"notes": ["By Löwdin's projections, Bi's p orbital along the axis of Vzz holds 0.64 electrons, and the two across it 0.59 each on average. These counts move charge from anions to cations, so they compare only between sites with like neighbours, and to about 0.03 electron. So small an imbalance says little about the gradient."]}, "run_times": {"this_property": ["r²SCAN single point with electric field gradients (8 atoms, 256 k-points, 800 eV cutoff): 11 s on 4 vCPUs (AMD EPYC).", "r²SCAN single point (8 atoms, 256 k-points): 6 s on 4 vCPUs (AMD EPYC).", "Together these used 68 vCPU-seconds."]}}